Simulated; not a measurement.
{"formula": "Cs4U3NpS12", "space_group": "Im-3m", "property": "magnetic ordering temperature, exchange couplings and magnons", "method": {"name": "r²SCAN linear response, with a classical Monte Carlo", "program": "The DFT code and UppASD 6.0.2", "known_error": "Our tests had too few crystals with such spins to give its error."}, "notes": ["These values belong to the calculated collinear order, which may well not be the real one, and another order would have others.", "Because of the f moments of Np and U, none of the figures below is given as a value.", "The spins are turned slightly, with all the electrons free to relax, and the energy is mapped on E = −Σ J e·e over pairs of unit vectors, so a positive J favours parallel spins.", "The response is on a k-mesh of 64 points, with 212 empty bands and a smearing of 0.05 eV.", "The Curie–Weiss temperature is much rougher than an ordering temperature, and can have the wrong sign where couplings compete.", "The remaining notes are on the crystal's structure and ground state.", "A partly filled 5f shell has several states in r²SCAN, and a calculation can end in one that is up to 0.1 eV per atom above the lowest, with another gap and another ranking of the magnetic orders.", "The ground state's moments on uranium and neptunium are the spins alone, without the orbital moments that spin–orbit coupling brings. The real moments on uranium and neptunium, and their order, may be quite different, or they may vanish.", "r²SCAN puts the filled 5f levels of uranium and neptunium too high and the empty ones too low, so the real gap may be much wider than r²SCAN's.", "The ground state's two gaps alone don't show whether spin–orbit coupling has inverted the bands.", "With spin–orbit coupling a gap in r²SCAN+rVV10 is usually too narrow, unless the bands are inverted, so it needn't be nearer the real one than the gap without.", "r²SCAN+rVV10 can choose the wrong magnetic order, or give one to a crystal that really has none."], "caution": "Some of these results are doubtful; see the notes after them.", "values": {"curie_temperature_K": null}, "structure": {"cell": {"a": 10.444}, "sites": [["Cs", "8c", 0.25, 0.25, 0.25], ["U", "6b", 0, 0.5, 0.5], ["Np", "2a", 0, 0, 0], ["S", "12d", 0.25, 0, 0.5], ["S", "12e", 0.2555, 0, 0]], "relaxed_in": "r²SCAN+rVV10", "starting_structure": "a calculated one from the Alexandria database"}, "ground_state": {"method": "r²SCAN+rVV10", "program": "dft", "energy_above_hull_meV_per_atom": 0, "magnetic_order": "ferrimagnetic", "kind_of_order_is_decided_in_this_method": false}, "notes_on_the_results": {"notes": ["In this calculation it is an insulator. Its spins are U 1.01 and Np 3.01 μB, with what they induce around them. The moment on U (0.10 μB) counts as induced, and not as a spin. Spin–orbit coupling is left out, and the functional describes the f moments of Np and U badly, so what follows may be far from the truth.", "The chief couplings in meV, each with the first atom's number of such neighbours and how their spins lie: U–U −3.93 (2 at 5.22 Å, parallel), −0.29 (4 at 10.44 Å, parallel), −0.06 (2 at 10.44 Å, parallel); U–Np −2.30 (2 at 5.22 Å, opposed), +0.24 (4 at 7.39 Å, opposed); Np–Np +0.10 (8 at 9.04 Å, parallel). They are chosen by strength, number and nearness, and the strongest left out is Np–Np +0.67 (2 at 10.44 Å, parallel), +0.01 (4 at 10.44 Å, parallel).", "All of one atom's couplings add up to: U −4.76, Np +8.62 meV. In such a sum each counts as positive where it favours this order. The model fades them out between 7 and 14 Å, and each sum is of the faded ones, though the chief couplings are given whole. Pairs that the crystal's symmetry relates have different couplings in this order, which no Heisenberg model on a rigid lattice would give. The couplings are therefore averaged, and then add up to: U −4.76, Np +8.62 meV. In the model, parallel spins lie 4.8 meV per spin above this order, with the structure held.", "Cooled in UppASD, the model ends in another collinear order, 6.3 meV per spin below this order. In that state the U–U pairs at 5.22 Å that are parallel in this order have a mean cosine of −1.00, and the U–Np pairs at 7.39 Å that are opposed in this order have a mean cosine of +1.00. That is for the averaged couplings. With those that were calculated, a small turn lowers this order's energy markedly, so a canted state or another order may lie lower.", "In a classical Monte Carlo (UppASD) the cooled state orders at 30 K, against 48 K in mean field. That state isn't the collinear order that was calculated. Couplings from small turns may not hold so far from the calculated order, so they suggest only that turning some spins would lower it. The Curie–Weiss temperature is −17 K for these classical spins. In a ferrimagnet the Curie–Weiss temperature describes only the susceptibility far above the transition, and says little about the transition itself.", "In our tests this response put near neighbours' couplings up to about 4 meV too far in favour of the order that it started from. With couplings as weak as these, that can decide whether the order is stable, and raise its temperature and its magnons' energies and speeds.", "With the same couplings, quantum spins that all had one S would have mean-field and Curie–Weiss temperatures (S + 1)/S times as large as these classical ones. But the model's moments differ in size, and if the real spins do too, no such factor holds.", "The remaining notes are on the crystal's structure and ground state.", "The magnetic order is undecided, since the lowest states are too close to rank with confidence.", "A distortion to a lower symmetry shifts atoms by up to 0.05 Å, which is averaged out in the structure that is given."]}, "run_times": {"this_property": ["r²SCAN single point (20 atoms, 3×3×3 k-mesh, spin-polarised, light settings): 64 s on 4 vCPUs (Intel Xeon).", "r²SCAN single point with exchange couplings (20 atoms, 4×4×4 k-mesh, spin-polarised): 10 min on 16 vCPUs (Intel Xeon).", "UppASD, classical Heisenberg Monte Carlo temperature scan with the model's ground state (3 spins and 87 couplings per cell, supercells of some thousands of spins): 21 s on 16 vCPUs (Intel Xeon).", "Together these used 2.8 vCPU-hours."]}}